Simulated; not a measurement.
{"formula": "EuSn3", "space_group": "Pm-3m", "property": "altermagnetism and spin splitting", "method": {"name": "r²SCAN", "program": "dft", "known_error": "Its classing of a given order agreed with a second analysis for all 137 antiferromagnets in our tests, so it is as sure as the calculated order and structure."}, "notes": ["The values leave out spin–orbit coupling.", "The remaining notes are on the crystal's structure and ground state.", "r²SCAN puts Eu's filled 4f levels too high, which narrows the gap of a compound of divalent Eu or closes it, and its volume can be 5% too small.", "r²SCAN can choose the wrong magnetic order in a metal."], "caution": "The crystal's structure or ground state is in some doubt; see the notes after the results.", "values": {"is_altermagnet": false, "largest_spin_moment_within_a_sphere_μB": 6.83}, "structure": {"cell": {"a": 4.756}, "sites": [["Eu", "1a", 0, 0, 0], ["Sn", "3c", 0, 0.5, 0.5]], "relaxed_in": "r²SCAN", "starting_structure": "a calculated one from the Materials Project"}, "ground_state": {"method": "r²SCAN", "program": "dft", "energy_above_hull_meV_per_atom": 0, "magnetic_order": "antiferromagnetic"}, "notes_on_the_results": {"notes": ["In the calculated order, spins are opposed in 1/3 of the Eu–Eu pairs at 4.76 Å and in 2/3 at 6.73 Å. The real crystal's pattern can be another.", "It isn't an altermagnet, since a translation takes one spin's atoms to the other's, which makes the two spins' bands the same at every k-point. None of the orders that were searched is one.", "The remaining notes are on the crystal's structure and ground state.", "Learned potentials relaxed some other structures of this formula and put them higher, and DFT didn't calculate them, so one may still be lower."]}}